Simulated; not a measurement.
{"formula": "Zr4Rh5Ir", "space_group": "C2/m", "property": "plasma frequency and Fermi velocity", "method": {"name": "r²SCAN", "program": "The DFT code and BoltzTraP2 26.3.1", "known_error": "In our tests on 28 metals, its plasma frequencies missed the measured ones by 13% in the median and were mostly too high, most of all in the magnets Fe and FeSn, at 1.7 and 2.6 times the measured."}, "notes": ["BoltzTraP2 interpolated the bands from 947 irreducible k-points. The sums over the Fermi surface are at 300 K, without spin–orbit coupling. The plasma frequency is Drude's, unscreened. All electrons are taken to have one mean free path λ, which isn't calculated. Correlations that make electrons heavier are left out."], "values": {"plasma_frequency_eV": 3.18, "rms_fermi_velocity_1e5_m_per_s": 4.1, "resistivity_times_mean_free_path_1e-16_ohm_m2": 21.3, "lowest_plasma_frequency_eV": 2.69, "highest_plasma_frequency_eV": 3.69, "resistivity_times_mean_free_path_along_best_axis_1e-16_ohm_m2": 16.6, "resistivity_times_mean_free_path_along_worst_axis_1e-16_ohm_m2": 29.0}, "structure": {"cell": {"a": 14.838, "b": 4.3, "c": 5.622, "beta": 111.11}, "sites": [["Zr", "4i", 0.1959, 0, 0.6238], ["Zr", "4i", 0.4193, 0, 0.1593], ["Rh", "2a", 0, 0, 0], ["Rh", "4i", 0.205, 0, 0.1191], ["Rh", "4i", 0.3856, 0, 0.6508], ["Ir", "2c", 0, 0, 0.5]], "relaxed_in": "r²SCAN", "starting_structure": "a calculated one from the Alexandria database"}, "ground_state": {"method": "r²SCAN", "program": "dft", "energy_above_hull_meV_per_atom": 18, "magnetic_order": "none"}, "notes_on_the_results": {"notes": ["The plasma frequency is 3.69 eV along c, 3.08 normal to the bc plane and 2.69 along b, with a root mean square of 3.18. On their own k-mesh, these sums have 0.39 states per eV and atom at the Fermi level.", "The resistivity times λ is 16.6 × 10⁻¹⁶ Ω m² at 8° from c, 21.5 at 8° from the normal to the bc plane and 29.0 along b, with a harmonic mean of 21.3."]}, "run_times": {"this_property": ["r²SCAN single point with band energies, 5 runs (10 atoms, 315 k-points): from 11 s (bands at 128 k-points) to 27 s (bands at 947 k-points) on 16 vCPUs (AMD EPYC), summing to 92 s.", "BoltzTraP2, band interpolation and Boltzmann transport, 3 runs (10 atoms, 5 bands): from 6 s (128 irreducible k-points) to 11 s (947 irreducible k-points) on 4 vCPUs (AMD EPYC), summing to 25 s.", "Together these used 26 vCPU-minutes."]}}